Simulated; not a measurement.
{"formula": "KNaCdO2", "space_group": "C2/c", "property": "lattice thermal conductivity", "of": {"temperature_K": 600}, "method": {"name": "the phonons' Boltzmann equation with three-phonon, four-phonon and isotope scattering, and wave-like tunnelling between branches, on forces from r²SCAN", "program": "The DFT code, phono3py 4.13 and FourPhonon 1.3, with our own scripts for the force constants", "known_error": "In our tests near 300 K, some in PBEsol, crystals that were too anharmonic for this method or had imaginary modes came out at 0.3 to 4 times the measured value."}, "notes": ["The crystal is taken as perfectly ordered, and any mixing of its elements on one kind of site, as in a solid solution, would usually lower the conductivity, and greatly if their masses differ widely.", "Wavevectors q are in the reciprocal axes of the conventional cell. After ≡ comes the shortest equivalent one.", "The remaining notes are on the crystal's structure and ground state.", "The gap of an oxide of Zn, Cd, In or tetravalent Sn in r²SCAN is often half the real one."], "caution": "Some of these results are doubtful; see the notes after them.", "values": {"conductivity_W_per_m_K": null}, "structure": {"cell": {"a": 7.62, "b": 9.839, "c": 5.897, "beta": 129.12}, "sites": [["K", "4e", 0, 0.0997, 0.25], ["Na", "4e", 0, 0.4667, 0.25], ["Cd", "4e", 0, 0.7547, 0.25], ["O", "8f", 0.2159, 0.3762, 0.1493]], "relaxed_in": "r²SCAN", "starting_structure": "a calculated one, made by putting other elements into a structure from the Materials Project or the Crystallography Open Database and relaxing it with the learned potential PET-OMat"}, "ground_state": {"method": "r²SCAN", "program": "dft", "energy_above_hull_meV_per_atom": 1, "magnetic_order": "none"}, "notes_on_the_results": {"notes": ["The conductivity isn't settled, since in displacements as large as thermal motion's at 600 K the cubic forces are 38.4% of the harmonic ones, and we trust force constants of the lattice at rest only up to 30%. The fitted force constants give no imaginary phonon.", "Its phonons' widths are on average 21.3% of their frequencies, counting none as over 100%, where we trust this perturbation theory only up to 8%. Without four-phonon scattering, whose calculated rates are unsure once they are so high, the mean width would be 13.0%. The solution itself came to 0.71 W/(m K), as a mean over directions. That and the figures below may be far off, and count as no values. In our tests, crystals that were too anharmonic mostly came out at 0.4 to 0.9 times their measured conductivities, but CuI at 4 times. The force constants were fitted to the forces in 142 randomly displaced supercells, with Born charges found by perturbation theory with r²SCAN.", "By direction, the solution came to 0.80 W/(m K) along a, 0.59 along b and 0.67 along c, and its principal values are 0.59, 0.67 and 0.88. The lowest lies along b.", "The heat capacity is 2.34 MJ/(m³ K). In displacements as large as classical thermal motion's, the cubic forces are 38% of the harmonic ones. The strongest bonds set that figure, which says little of a loosely held atom. Over all the modes, most of which carry little heat, the phonons' widths are on average 21.3% of their frequencies, and would be 13.0% without four-phonon scattering. Four-phonon collisions make 39% of the scattering of those that carry the heat.", "Half of the heat is carried by phonons below 49 cm⁻¹, and nine tenths below 249, in a spectrum that reaches 497. Half is carried by free paths of over 1.2 nm, in modes that hold 1.9% of the heat capacity. Half is carried by phonons that are faster than 2.0 km/s, and half by those that live longer than 0.72 ps. These medians follow whichever modes still carry the heat, so more scattering can raise them.", "By frequency, in steps of 50 cm⁻¹ from zero, the shares of the heat are 51, 17, 13, 6, 3, 2, 2 and 3%, with 3% above 400. By branch, counted from the lowest at each wavevector, the first 6 carry 13, 25, 19, 3, 3 and 3%, and the other 24 together 34%.", "These are the 8 modes with the largest shares of the heat on this mesh of 1,078 wavevectors, each with its number of equivalent wavevectors, its frequency, speed and lifetime, and their joint share: branch 3 at q = (0, 1/7, 0), ×2, 20 cm⁻¹, 4.0 km/s, 14 ps, 4.4%; branch 3 at q = (1/7, 0, −1/11), ×2, 30 cm⁻¹, 4.4 km/s, 4.3 ps, 2.4%; branch 3 at q = (0, 0, 1/11), ×2, 32 cm⁻¹, 4.8 km/s, 3.5 ps, 2.4%; branch 2 at q = (1/7, 0, −1/11), ×2, 17 cm⁻¹, 2.7 km/s, 11 ps, 2.3%; branch 2 at q = (0, 0, 1/11), ×2, 18 cm⁻¹, 2.7 km/s, 7.9 ps, 1.7%; branch 3 at q = (0, 1/7, 1/11), ×4, 35 cm⁻¹, 4.4 km/s, 1.8 ps, 1.6%; branch 1 at q = (1/7, 1/7, −1/11), ×4, 15 cm⁻¹, 1.9 km/s, 7.9 ps, 1.3%; branch 3 at q = (1/7, 1/7, 0), ×4, 45 cm⁻¹, 4.5 km/s, 1.4 ps, 1.3%. The modes nearest Γ also stand for the longer waves that the mesh misses, so their shares, and those of the lowest frequencies, depend on the mesh. The four-phonon rates are sampled at random, so the lifetime and share of a mode that is scattered mostly that way can be far off.", "It would be 34% higher without four-phonon scattering, the same with one isotope of each element, and the same by relaxation times, which treat every collision as resisting the flow. Tunnelling between modes gives 56% of it, or 0.40 W/(m K), which is left out of the shares of the heat above. Our own correction for the longest sound waves, which phono3py's mesh samples poorly, gives 5% of the conductivity. In grains of 100 nm, whose walls scatter every phonon, it is 0.69 W/(m K), or 97% as much. That includes 0.40 W/(m K) of tunnelling, which was calculated again with the walls' scattering added to the modes' widths. Of the heat in those grains, tunnelling aside, half is carried below 54 cm⁻¹ and nine tenths below 257, and the lowest three branches carry 54%. With tunnelling, the conductivity within such a grain is 0.78 W/(m K) along a, 0.57 along b and 0.66 along c. Tunnelling isn't calculated again for the mean values without four-phonon scattering and with one isotope of each element, but is held at 0.40 W/(m K).", "By the fitted force constants, the lowest optical mode at Γ is 51 cm⁻¹, with 56% of its kinetic energy on K, 19% on Na, 14% on Cd and 12% on O; and the lowest mode of the waves that double the cell, at the zone-boundary point q = (1, 0, 0) ≡ (0, 1, 0), is 33 cm⁻¹, with 44% of its kinetic energy on K and 43% on Cd. Under 40 cm⁻¹ the fit can be off by tens of cm⁻¹, and can hide a weak instability. A mode can be low because its atoms are heavy, so these shares needn't show which atom is held most loosely.", "At 600 K its phonons are strongly damped. Heat then also shifts their frequencies, which is left out, and can change the value by a third or more.", "A separate calculation of its harmonic spectrum, by frozen waves, found no imaginary mode at its own wavevectors."]}, "run_times": {"this_property": ["Drawing of randomly displaced supercells: 1 s on 4 vCPUs (AMD EPYC).", "r²SCAN single point, 94 runs: from 9 s (40 atoms, 12 k-points) to 35 s (40 atoms, 18 k-points) on 16 vCPUs (Intel Xeon), summing to 25 min.", "r²SCAN single point, 52 runs: from 23 s (30 atoms, 9 k-points) to 49 s (40 atoms, 9 k-points) on 4 vCPUs (Intel Xeon), summing to 31 min.", "r²SCAN DFPT permittivity and Born charges with their ground state (10 atoms, 90 k-points, further k-points of its own for the field's response): 37 s on 16 vCPUs (Intel Xeon).", "phono3py and FourPhonon, phonon Boltzmann transport with three-phonon scattering and randomly sampled four-phonon processes, after a fit of force constants to given forces (10 atoms, 1,078 three-phonon q-points): 5.0 min on 16 vCPUs (AMD EPYC).", "Together these used 10 vCPU-hours."]}}